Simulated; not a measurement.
{"formula": "Ti2Ta5Nb", "space_group": "I4/mmm", "property": "relaxed structure and formation energy", "method": {"name": "r²SCAN", "program": "dft", "known_error": "On alloys and other crystals with few anions or none in our tests, it missed measured formation enthalpies by 0.05 eV per atom and volumes by 1.5% on average. Its competing phases and elements may have used any of our builds. Put on one zero, their energies agreed within 0.13 meV per atom in nine of ten, but about one magnetic run in fifty ended in another state."}, "notes": ["A learned potential took the relaxation's first steps, and DFT finished it. No distortion of lower symmetry was looked for, except any that an order of spins or orbitals brings, so the crystal may be unstable against one.", "The values with spin–orbit coupling rest on a further run, with no atom moved and the spins started along c. All the others leave it out.", "The hull is built from a list of measured and predicted phases of these elements, in the same method. Most of those were relaxed by a learned potential and then loosely by DFT, which in a few left the potential's cell as it was.", "In our tests the cohesive energies of 22 transition metals missed by 0.4 eV per atom on average, and a compound carries its elements' errors in proportion.", "The states at the Fermi level are averaged over about 0.1 eV.", "A label such as Ta1 counts that element's sites, in the structure's order.", "The formation energy is relative to ω-Ti (lower in r²SCAN than its usual form), bcc Ta and bcc Nb.", "Our list of phases has no other structure of this formula, so none was compared.", "r²SCAN can give a metal moments that are too large, or that the real one lacks, and can choose the wrong order."], "structure": {"cell": {"a": 6.587, "c": 6.572}, "sites": [["Ti", "4c", 0, 0.5, 0], ["Ta", "2a", 0, 0, 0], ["Ta", "8f", 0.25, 0.25, 0.25], ["Nb", "2b", 0, 0, 0.5]], "relaxed_in": "r²SCAN", "before_relaxation": {"source": "a calculated one from the Alexandria database", "space_group": "I4/mmm", "cell": {"a": 6.606, "c": 6.58}, "sites": [["Ti", "4c", 0, 0.5, 0], ["Ta", "2a", 0, 0, 0], ["Ta", "8f", 0.25, 0.25, 0.25], ["Nb", "2b", 0, 0, 0.5]]}}, "values": {"formation_energy_eV_per_atom": 0.054, "energy_above_hull_meV_per_atom": 61, "cohesive_energy_eV_per_atom": 6.89, "band_gap_eV": 0.0, "states_at_fermi_level_per_eV_per_atom": 1.35, "unenhanced_sommerfeld_coefficient_mJ_per_K2_per_mol_of_atoms": 3.19, "density_g_per_cm3": 12.74, "volume_Å3_per_atom": 17.82, "magnetic_order": "antiferromagnetic", "kind_of_order_is_decided_in_this_method": true, "net_moment_μB_per_formula_unit": 0.0, "formation_energy_with_spin_orbit_eV_per_atom": 0.048, "band_gap_with_spin_orbit_eV": 0.0, "states_at_fermi_level_with_spin_orbit_per_eV_per_atom": 1.39, "dimensions_of_bonding": 3, "is_polar": false, "nearest_neighbours_Å": {"Ta–Nb": 2.85, "Ta–Ta": 2.85, "Ti–Ta": 2.85}, "neighbours": {"Ti": "10 Ta (8 at 2.85 and 2 at 3.29 Å), 2 Ti at 3.29 Å and 2 Nb at 3.29 Å", "Ta1": "8 Ta at 2.85 Å, 2 Nb at 3.29 Å and 4 Ti at 3.29 Å", "Ta2": "2 Nb at 2.85 Å, 4 Ti at 2.85 Å and 8 Ta (2 at 2.85 and 6 at 3.29 Å)", "Nb": "10 Ta (8 at 2.85 and 2 at 3.29 Å) and 4 Ti at 3.29 Å"}, "lowest_mixture_of_other_formulas": [{"formula": "Ta", "space_group": "P-42_1m", "share_of_atoms": 0.542, "formation_energy_eV_per_atom": -0.01, "lies_below_the_elements_reference": true, "structure_is_from": "the Materials Project"}, {"formula": "Ti", "share_of_atoms": 0.25}, {"formula": "Ta2Nb3", "space_group": "C2/m", "share_of_atoms": 0.208, "formation_energy_eV_per_atom": -0.005, "structure_is_by_analogy": true}], "energy_above_that_mixture_meV_per_atom": 61}, "run_times": {"relaxation_and_ground_state": ["The learned potential PET-MAD, first guess at the structure, which DFT may not use (8 atoms): 18 s on 4 vCPUs (Intel Xeon).", "r²SCAN single point, 13 runs: from 4 s (8 atoms, 4×4×4 k-mesh, spin-polarised) to 99 s (8 atoms, 9×9×9 k-mesh, spin-polarised) on 4 vCPUs, summing to 6.3 min.", "r²SCAN single point, 2 runs (16 atoms, spin-polarised): 18 s (108 k-points, light settings) and 23 s (360 k-points) on 16 vCPUs.", "r²SCAN relaxation, 3 runs (spin-polarised): from 20 s (8 atoms, 256 k-points, 6 steps) to 30 s (16 atoms, 128 k-points, 5 steps) on 16 vCPUs (Intel Xeon), summing to 79 s.", "r²SCAN single point (16 atoms, 108 k-points, spin-polarised, light settings): 28 s on 16 vCPUs (Intel Xeon).", "r²SCAN single point with band energies (16 atoms, 360 k-points, bands at 98 k-points, spin-polarised): 88 s on 16 vCPUs (Intel Xeon).", "r²SCAN single point with density of states (16 atoms, 5×5×5 k-mesh, 10×10×10 k-mesh for the density of states, spin-polarised): 29 s on 16 vCPUs (Intel Xeon).", "r²SCAN+SOC single point with density of states (16 atoms, 5×5×5 k-mesh, 10×10×10 k-mesh for the density of states): 3.2 min on 16 vCPUs (Intel Xeon).", "Together these used 2.5 vCPU-hours."]}}